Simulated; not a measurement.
{"series": "CHC(CF3)O* + O* → CC(CF3)O* + OH*, on the clean faces of conductors", "what_changes": "the face", "about": "These values are gathered from the members' own records, and the series may have further members that aren't given here. A pair of members is compared in the methods that have both. The methods disagree on it if two put it in opposite orders, each by more than any stated margin, and it's otherwise too close to tell if one is within that margin. Signs are counted likewise. A percentage is null where the mean size is within the margin. Agreement between methods doesn't show that they're right.", "quantities": [{"quantity": "the reaction's energy, in eV", "methods_and_checks": ["Plane-wave PAW DFT. rev-vdW-DF2 made the structures and vibrations, from starts that learned potentials proposed, and r²SCAN+rVV10, optB88-vdW and RPBE are single points on those structures. optB88-vdW is close kin to rev-vdW-DF2, so their agreement shows little, and RPBE has no dispersion, so it binds large fragments too weakly. A star marks what is adsorbed. Each fragment is alone in its cell on a clean face, where a film that grows is crowded and rough. Energies are electronic, with no zero-point energy unless they say so. Against 9 binding energies of H, O and small molecules on Ru, Rh and Ir, derived from measurements, the mean absolute error was 0.33 eV (29% of the mean size) in rev-vdW-DF2, 0.49 (43%) in r²SCAN+rVV10, 0.33 (29%) in optB88-vdW and 0.29 (25%) in RPBE. In rev-vdW-DF2, all of them were too strong. RPBE's error is mostly that of NH₃ and two alkanes, which it binds too weakly or not at all. In rev-vdW-DF2, 7 differences between them of over 0.2 eV (0.61 on average) were 25% off, and 100% had the right sign. So rev-vdW-DF2 missed our pass mark (0.2 eV and 25%, with differences under 50% off and 85% right in sign). Trends between faces are barely tested. No measured case had a halogen, a precursor or a large ligand, or was on Mo or a compound."], "members": [{"member": "Ir(100)", "rev-vdW-DF2": 0.22, "r²SCAN+rVV10": 0.24, "optB88-vdW": 0.27, "RPBE": 0.09}, {"member": "Ir(111)", "rev-vdW-DF2": 0.37, "r²SCAN+rVV10": 0.28, "optB88-vdW": 0.44, "RPBE": 0.54}, {"member": "Rh(100)", "rev-vdW-DF2": 0.21, "r²SCAN+rVV10": 0.27, "optB88-vdW": 0.26, "RPBE": -0.01}, {"member": "Rh(111)", "rev-vdW-DF2": 0.24, "r²SCAN+rVV10": 0.18, "optB88-vdW": 0.27, "RPBE": 0.28}, {"member": "Rh(211)", "rev-vdW-DF2": -0.74, "r²SCAN+rVV10": -0.9, "optB88-vdW": -0.68, "RPBE": -0.52}, {"member": "Ru(0001)", "rev-vdW-DF2": 0.57, "r²SCAN+rVV10": 0.6, "optB88-vdW": 0.58, "RPBE": 0.54}], "agreement": {"margin": 0.05, "all methods but RPBE": {"on_each_member's_sign": {"agree": 6, "disagree": 0}, "on_each_pair's_order": {"agree": 10, "disagree": 0, "too_close_to_tell": 5}}, "all methods": {"on_each_member's_sign": {"agree": 5, "disagree": 0, "too_close_to_tell": 1}, "on_each_pair's_order": {"agree": 9, "disagree": 2, "too_close_to_tell": 4}}, "r²SCAN+rVV10 against rev-vdW-DF2": {"on_each_member's_sign": {"agree": 6, "disagree": 0}, "on_each_pair's_order": {"agree": 10, "disagree": 0, "too_close_to_tell": 5}, "mean_difference": -0.0333, "mean_absolute_difference_as_percent_of_the_mean_size": 17.9, "mean_absolute_difference_in_changes_between_members_as_percent_of_their_mean_size": 21.8}, "optB88-vdW against rev-vdW-DF2": {"on_each_member's_sign": {"agree": 6, "disagree": 0}, "on_each_pair's_order": {"agree": 12, "disagree": 0, "too_close_to_tell": 3}, "mean_difference": 0.045, "mean_absolute_difference_as_percent_of_the_mean_size": 11.5, "mean_absolute_difference_in_changes_between_members_as_percent_of_their_mean_size": 5.5}, "RPBE against rev-vdW-DF2": {"on_each_member's_sign": {"agree": 5, "disagree": 0, "too_close_to_tell": 1}, "on_each_pair's_order": {"agree": 11, "disagree": 0, "too_close_to_tell": 4}, "mean_difference": 0.00833, "mean_absolute_difference_as_percent_of_the_mean_size": 34.5, "mean_absolute_difference_in_changes_between_members_as_percent_of_their_mean_size": 45.0}}}, {"quantity": "the barrier, as the rise from the reactants to the highest of them, the top and the products, in eV", "methods_and_checks": ["Plane-wave PAW DFT. rev-vdW-DF2 made the structures and vibrations, from starts that learned potentials proposed, and r²SCAN+rVV10, optB88-vdW and RPBE are single points on those structures. optB88-vdW is close kin to rev-vdW-DF2, so their agreement shows little, and RPBE has no dispersion, so it binds large fragments too weakly. A star marks what is adsorbed. Each fragment is alone in its cell on a clean face, where a film that grows is crowded and rough. Energies are electronic, with no zero-point energy unless they say so. Against 15 barriers of small molecules on Ru, Rh, Ir and NiAl, derived from measurements (three are those of functionals that match molecular beams, one of them RPBE), the mean absolute error was 0.41 eV (46% of the mean size) in rev-vdW-DF2, 0.50 (55%) in r²SCAN+rVV10, 0.35 (39%) in optB88-vdW and 0.16 (18%) in RPBE. On average rev-vdW-DF2 put the 7 from the gas 0.56 eV (77%) too low, the 5 splittings on the surface 0.29 eV (31%) too low and the 3 recombinations 0.28 eV (22%) too high. In rev-vdW-DF2, 29 differences between them of over 0.2 eV (0.87 on average) were 58% off, and 86% had the right sign. So rev-vdW-DF2 missed our pass mark (0.2 eV and 25%, with differences under 50% off and 85% right in sign). RPBE met it. Trends between faces are barely tested. No measured case had a halogen, a precursor or a large ligand, or was on Mo or a silicide."], "members": [{"member": "Ir(100)", "rev-vdW-DF2": 0.69, "r²SCAN+rVV10": 0.71, "optB88-vdW": 0.76, "RPBE": 0.77}, {"member": "Ir(111)", "rev-vdW-DF2": 1.51, "r²SCAN+rVV10": 1.54, "optB88-vdW": 1.61, "RPBE": 1.75}, {"member": "Rh(100)", "rev-vdW-DF2": 0.85, "r²SCAN+rVV10": 0.94, "optB88-vdW": 0.9, "RPBE": 0.86}, {"member": "Rh(111)", "rev-vdW-DF2": 1.41, "r²SCAN+rVV10": 1.5, "optB88-vdW": 1.48, "RPBE": 1.46}, {"member": "Rh(211)", "rev-vdW-DF2": 0.79, "r²SCAN+rVV10": 0.81, "optB88-vdW": 0.84, "RPBE": 1.04}, {"member": "Ru(0001)", "rev-vdW-DF2": 1.58, "r²SCAN+rVV10": 1.7, "optB88-vdW": 1.63, "RPBE": 1.57}], "agreement": {"margin": 0.05, "all methods but RPBE": {"on_each_member's_sign": {"agree": 6, "disagree": 0}, "on_each_pair's_order": {"agree": 13, "disagree": 0, "too_close_to_tell": 2}}, "all methods": {"on_each_member's_sign": {"agree": 6, "disagree": 0}, "on_each_pair's_order": {"agree": 12, "disagree": 2, "too_close_to_tell": 1}}, "r²SCAN+rVV10 against rev-vdW-DF2": {"on_each_member's_sign": {"agree": 6, "disagree": 0}, "on_each_pair's_order": {"agree": 14, "disagree": 0, "too_close_to_tell": 1}, "mean_difference": 0.0617, "mean_absolute_difference_as_percent_of_the_mean_size": 5.4, "mean_absolute_difference_in_changes_between_members_as_percent_of_their_mean_size": 10.7}, "optB88-vdW against rev-vdW-DF2": {"on_each_member's_sign": {"agree": 6, "disagree": 0}, "on_each_pair's_order": {"agree": 14, "disagree": 0, "too_close_to_tell": 1}, "mean_difference": 0.065, "mean_absolute_difference_as_percent_of_the_mean_size": 5.7, "mean_absolute_difference_in_changes_between_members_as_percent_of_their_mean_size": 4.6}, "RPBE against rev-vdW-DF2": {"on_each_member's_sign": {"agree": 6, "disagree": 0}, "on_each_pair's_order": {"agree": 13, "disagree": 2}, "mean_difference": 0.103, "mean_absolute_difference_as_percent_of_the_mean_size": 9.4, "mean_absolute_difference_in_changes_between_members_as_percent_of_their_mean_size": 28.2}}}]}